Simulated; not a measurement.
{"formula": "ErRhIn", "space_group": "P-62m", "property": "electric field gradients and quadrupole couplings", "method": {"name": "r²SCAN", "program": "our DFT code", "known_error": "In our tests on 74 crystals, 83 quadrupole couplings of various elements lay typically 10% from the measured ones, and within 25% four times in five, though small ones can be far off."}, "notes": ["The gradients are for atoms at rest. Vzz is the tensor's principal value of largest size. A coupling is the size of eQVzz/h, for the isotope's tabulated quadrupole moment Q (Stone, IAEA, INDC(NDS)-0833, 2021). A site's number counts its element's sites in the structure's order.", "Spin–orbit coupling is left out, which can move the gradients at and beside In. In our tests it moved some heavy elements' by next to nothing, and Bi's in Bi₂Se₃ by over half.", "In our tests on five metals of lanthanides with 4f in the core, each relaxed in both codes, our DFT code's and VASP's gradients at atoms other than the lanthanide and Pt differed by up to a quarter, and small ones and their asymmetries by more.", "Any hyperfine field from the 4f moments of Er is left out.", "The remaining notes are on the crystal's structure and ground state.", "A real form can lie above another if it is made at high pressure or temperature. DFT can also misrank two forms, as r²SCAN puts rutile above anatase, and hcp Co above bcc.", "Er is calculated as trivalent, with its 4f electrons held in the core, so their moment and levels are left out. Its PAW file is pslibrary's, regenerated with an added f projector that was set by agreement with VASP."], "caution": "Some of these results are doubtful; see the notes after them.", "values": {"sites": {"Er": {"Vzz_1e21_V_per_m2": null}, "Rh1": {"Vzz_1e21_V_per_m2": 5.03, "asymmetry": 0.0}, "Rh2": {"Vzz_1e21_V_per_m2": 10.9, "asymmetry": 0.0}, "In": {"Vzz_1e21_V_per_m2": -2.76, "asymmetry": 0.07, "Vzz_axis": "at right angles to c", "isotope": "115In", "quadrupole_coupling_size_MHz": 51.6, "highest_NQR_line_MHz": 8.59}}}, "structure": {"cell": {"a": 7.447, "c": 3.858}, "sites": [["Er", "3f", 0.4056, 0, 0], ["Rh", "1a", 0, 0, 0], ["Rh", "2d", "1/3", "2/3", 0.5], ["In", "3g", 0.7419, 0, 0.5]], "relaxed_in": "r²SCAN", "starting_structure": "a measured one from the Crystallography Open Database"}, "ground_state": {"method": "r²SCAN", "program": "our DFT code", "energy_above_hull_meV_per_atom": 7, "magnetic_order_without_4f_moments": "none"}, "notes_on_the_results": {"notes": ["In 10²¹ V/m², Vzz comes out as −4.24 (asymmetry 0.49) at Er. That isn't given as a value, since the 4f electrons are frozen as a round shell, which leaves out their own gradient.", "Among the atoms of In, Vzz lies along 3 different directions.", "By Löwdin's projections, In's p orbital along the axis of Vzz holds 0.74 electrons, and the two across it 0.76 each on average. These counts move charge from anions to cations, so they compare only between sites with like neighbours, and to about 0.03 electron. In our tests an imbalance of under 0.2 electron followed the gradient poorly.", "At Rh1 and Rh2, a coarser mesh of k-points may change the gradient by up to a quarter, or by 0.04 × 10²¹ V/m² where it is small.", "The remaining notes are on the crystal's structure and ground state.", "The crystal lies 7 meV per atom above another structure of this formula, one built by analogy with a form of LuRhIn, in space group Pnma."]}, "run_times": {"this_property": ["Our DFT code, r²SCAN single point with electric field gradients (9 atoms, 2,541 k-points): 25 s on 16 vCPUs (AMD EPYC).", "Our DFT code, r²SCAN single point with electric field gradients (9 atoms, 1,377 k-points): 42 s on 4 vCPUs (AMD EPYC).", "Our DFT code, r²SCAN single point (9 atoms, 637 k-points): 33 s on 4 vCPUs (AMD EPYC).", "Together these used 12 vCPU-minutes."]}}